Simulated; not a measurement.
{"formula": "Ba3Mg7Ga4", "space_group": "C2/m", "property": "plasma frequency and Fermi velocity", "method": {"name": "r²SCAN", "program": "The DFT code and BoltzTraP2 26.3.1", "known_error": "In our tests on 28 metals, its plasma frequencies missed the measured ones by 13% in the median and were mostly too high, most of all in the magnets Fe and FeSn, at 1.7 and 2.6 times the measured."}, "notes": ["BoltzTraP2 interpolated the bands from 1224 irreducible k-points. The sums over the Fermi surface are at 300 K, without spin–orbit coupling. The plasma frequency is Drude's, unscreened. All electrons are taken to have one mean free path λ, which isn't calculated. Correlations that make electrons heavier are left out."], "values": {"plasma_frequency_eV": 2.77, "rms_fermi_velocity_1e5_m_per_s": 3.88, "resistivity_times_mean_free_path_1e-16_ohm_m2": 26.4, "lowest_plasma_frequency_eV": 2.34, "highest_plasma_frequency_eV": 3.24, "resistivity_times_mean_free_path_along_best_axis_1e-16_ohm_m2": 19.1, "resistivity_times_mean_free_path_along_worst_axis_1e-16_ohm_m2": 37.4}, "structure": {"cell": {"a": 18.059, "b": 4.865, "c": 10.473, "beta": 124.78}, "sites": [["Ba", "2a", 0, 0, 0], ["Ba", "4i", 0.2998, 0, 0.2922], ["Mg", "2c", 0, 0, 0.5], ["Mg", "4i", 0.1629, 0, 0.4247], ["Mg", "4i", 0.3267, 0, 0.9812], ["Mg", "4i", 0.495, 0, 0.7031], ["Ga", "4i", 0.1223, 0, 0.8341], ["Ga", "4i", 0.3429, 0, 0.719]], "relaxed_in": "r²SCAN", "starting_structure": "a calculated one from the Alexandria database"}, "ground_state": {"method": "r²SCAN", "program": "dft", "energy_above_hull_meV_per_atom": 52, "magnetic_order": "none"}, "notes_on_the_results": {"notes": ["The plasma frequency is 3.24 eV along b, 2.66 at 25° from [101] and 2.34 at 10° from [10−1], with a root mean square of 2.77. On their own k-mesh, these sums have 0.53 states per eV and atom at the Fermi level.", "The resistivity times λ is 19.1 × 10⁻¹⁶ Ω m² along b, 29.0 at 23° from [101] and 37.4 at 12° from [10−1], with a harmonic mean of 26.4."]}, "run_times": {"this_property": ["r²SCAN single point with band energies, 7 runs (14 atoms, 135 k-points): from 13 s (bands at 64 k-points) to 66 s (bands at 1,224 k-points) on 16 vCPUs (AMD EPYC), summing to 4.1 min.", "BoltzTraP2, band interpolation and Boltzmann transport, 4 runs (14 atoms, 7 bands): from 3 s (64 irreducible k-points) to 8 s (1,224 irreducible k-points) on 4 vCPUs (AMD EPYC), summing to 17 s.", "Together these used 67 vCPU-minutes."]}}